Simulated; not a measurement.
{"formula": "Y8PTe4Se3", "space_group": "R-3m", "property": "plasma frequency and Fermi velocity", "method": {"name": "r²SCAN+rVV10", "program": "The DFT code and BoltzTraP2 26.3.1", "known_error": "In our tests on 28 metals, its plasma frequencies missed the measured ones by 13% in the median and were mostly too high, most of all in the magnets Fe and FeSn, at 1.7 and 2.6 times the measured."}, "notes": ["BoltzTraP2 interpolated the bands from 417 irreducible k-points. The sums over the Fermi surface are at 300 K, without spin–orbit coupling. The plasma frequency is Drude's, unscreened. All electrons are taken to have one mean free path λ, which isn't calculated. Correlations that make electrons heavier are left out."], "values": {"plasma_frequency_eV": 2.91, "rms_fermi_velocity_1e5_m_per_s": 4.68, "resistivity_times_mean_free_path_1e-16_ohm_m2": 29.7, "lowest_plasma_frequency_eV": 2.16, "highest_plasma_frequency_eV": 3.23, "resistivity_times_mean_free_path_along_best_axis_1e-16_ohm_m2": 25.0, "resistivity_times_mean_free_path_along_worst_axis_1e-16_ohm_m2": 47.8}, "structure": {"cell": {"a": 8.323, "c": 20.933}, "sites": [["Y", "6c", 0, 0, 0.2609], ["Y", "18h", 0.1595, 0.8405, 0.0708], ["P", "3a", 0, 0, 0], ["Te", "3b", 0, 0, 0.5], ["Te", "9d", 0.5, 0, 0.5], ["Se", "9e", 0.5, 0, 0]], "relaxed_in": "r²SCAN+rVV10", "starting_structure": "a calculated one from the Alexandria database"}, "ground_state": {"method": "r²SCAN+rVV10", "program": "dft", "energy_above_hull_meV_per_atom": 19, "magnetic_order": "none"}, "notes_on_the_results": {"notes": ["The plasma frequency is 3.23 eV in the ab plane and 2.16 along c, with a root mean square of 2.91. On their own k-mesh, these sums have 0.39 states per eV and atom at the Fermi level.", "The resistivity times λ is 25.0 × 10⁻¹⁶ Ω m² in the ab plane and 47.8 along c, with a harmonic mean of 29.7."]}, "run_times": {"this_property": ["r²SCAN+rVV10 single point with band energies, 7 runs (16 atoms, 5×5×5 k-mesh): from 8 s (bands at 32 k-points) to 94 s (bands at 320 k-points) on 16 vCPUs, summing to 4.4 min.", "BoltzTraP2, band interpolation and Boltzmann transport, 4 runs (16 atoms): from 2 s (6 bands, 32 irreducible k-points) to 5 s (7 bands, 417 irreducible k-points) on 4 vCPUs (Intel Xeon), summing to 13 s.", "Together these used 71 vCPU-minutes."]}}